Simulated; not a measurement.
{"fragment": "CH3CH2CHC", "formula": "C4H6", "face": "Al₃Sc(111)", "about": "Part of a network of reactions for the thermal atomic layer deposition of Al3Sc on itself. The slab was cut from the crystal at rev-vdW-DF2's lattice (a = 4.094 Å), and is 7.3 Å thick, with its lowest 50% of atoms held and Al and Sc outermost. In rev-vdW-DF2 it had the lowest surface energy of 9 endings of 5 low-index faces that aren't polar, each in its smallest cell, at chemical potentials midway between those of the film's equilibria with its two neighbouring solids. In rev-vdW-DF2's tests of this slab with Cl, CO and an adatom, a finer k-mesh than the energies' moved an energy of adsorption by up to 0.03 eV (2.3%), a wider cell (where the site was the same) by 0.04 eV (2.8%), and more held layers by 0.11 eV (7.6%), where the percentages are of those energies' mean size.", "method": "Plane-wave PAW DFT. rev-vdW-DF2 made the structures and vibrations, from starts that learned potentials proposed, and r²SCAN+rVV10, optB88-vdW and RPBE are single points on those structures. optB88-vdW is close kin to rev-vdW-DF2, so their agreement shows little, and RPBE has no dispersion, so it binds large fragments too weakly. A star marks what is adsorbed. Each fragment is alone in its cell on a clean face, where a film that grows is crowded and rough. Energies are electronic, with no zero-point energy unless they say so. The slab is Al48Sc16, with its lowest 32 atoms held, in a cell of 1.16 nm² by 25 Å, with a dipole correction. Its k-mesh is 2×2 shifted for structures and 3×3 shifted for energies, which are extrapolated from a Gaussian smearing of 0.2 eV. Each energy had a search for lower electronic states. rev-vdW-DF2's also tested for a magnet, and the other methods have spin only where it found one. Free molecules and solids were relaxed in rev-vdW-DF2 too, in cells and meshes of their own, and each method has one cutoff for them and the slab. Atoms count as bonded within 1.22 times the sum of their covalent radii plus 0.1 Å, and hollows of different stacking aren't told apart. Wavenumbers are with the slab held still, so by the reduced mass the stretch of a bond to one of its atoms is too low, by up to about half where that atom is much the lighter.", "search": "The learned potential PET-MAD relaxed 112 starts, which were made by docking it at random sites. It then tried 64 changes to the lowest. Another learned potential relaxed 144 more starts. DFT relaxed 5 of the proposed structures.", "known_errors": ["Against 9 binding energies of H, O and small molecules on Ru, Rh and Ir, derived from measurements, the mean absolute error was 0.33 eV (29% of the mean size) in rev-vdW-DF2, 0.49 (43%) in r²SCAN+rVV10, 0.33 (29%) in optB88-vdW and 0.29 (25%) in RPBE. In rev-vdW-DF2, all of them were too strong. RPBE's error is mostly that of NH₃ and two alkanes, which it binds too weakly or not at all. In rev-vdW-DF2, 7 differences between them of over 0.2 eV (0.61 on average) were 25% off, and 100% had the right sign. So rev-vdW-DF2 missed our pass mark (0.2 eV and 25%, with differences under 50% off and 85% right in sign). Trends between faces are barely tested. No measured case had a halogen, a precursor or a large ligand, or was on Mo or a compound.", "A random 75 early fragments were searched again, about three times as hard and from another seed. In rev-vdW-DF2 that found a state over 0.1 eV lower (3% of a mean formation energy) in 6 of them, by at most 0.8 eV. The larger ones among them had had about 50 to 65 starts on PET-MAD, where later ones have 112."], "formation_energy_eV": {"reaction": "4 CH4(g) → CH3CH2CHC* + 5 H2(g)", "rev-vdW-DF2": 3.24, "r²SCAN+rVV10": 3.67, "optB88-vdW": 3.12, "RPBE": 4.33, "range": "1.21 eV, 34% of their mean size (0.55 eV without RPBE)", "signs": "agree"}, "in_rev-vdW-DF2": {"bonded": "C to 2 Al and 1 Sc", "bonds_to_the_slab_Å": {"C1–Al(s)": [2.05, 2.05], "C1–Sc(s)": [2.23]}, "own_bonds_Å": {"C1–C2": 1.36, "C2–C4": 1.5, "C4–C7": 1.53}, "bader_charge_e": -1.46, "bader_charges_e": {"C1": -1.47, "C2": -0.06, "C4": 0.05, "C7": 0.02}, "work_function_eV": {"clean": 4.43, "with_it": 4.02}, "d_band_centre_of_the_bonded_atoms_when_clean_eV": 1.95, "largest_move_of_a_slab_atom_Å": 0.14, "wavenumbers_cm-1": "52 64 97 145 209 222 327 374 434 561 760 832 872 1000 1043 1098 1225 1255 1294 1357 1409 1441 1445 1507 2895 2930 2933 2947 2994 3012", "poses_and_their_eV_above_it_on_the_structures_mesh": [["C to 2 Al and 1 Sc", 0.0], ["C to 2 Al and 1 Sc", 0.03], ["C to 2 Al and 1 Sc", 0.06], ["C to 2 Al and 1 Sc", 0.12]], "structure_Å": "C1 0.00 0.00 1.16; C2 0.40 0.24 2.43; H3 0.09 1.17 2.94; C4 1.21 -0.68 3.30; H5 0.58 -1.00 4.15; H6 1.46 -1.60 2.73; C7 2.49 -0.02 3.84; H8 3.03 -0.71 4.51; H9 2.25 0.89 4.40; H10 3.16 0.25 3.01; Sc(s) 1.55 0.90 -0.17; Al(s) -1.39 0.97 0.00; Al(s) 0.15 -1.70 0.02"}, "run_times": ["a search for a fragment's poses with the learned potential PET-MAD (74 atoms): 736 s on 16 vCPUs (AMD EPYC).", "relaxations with a learned potential, and not DFT (74 atoms): 34 s on one shared H100.", "rev-vdW-DF2 relaxation of a slab, 6 runs (64 to 74 atoms): 17 to 170 s each on 16 vCPUs (AMD EPYC).", "rev-vdW-DF2 single point on a slab, with a search for lower electronic states, 3 runs (64 to 74 atoms): 14 to 173 s each on 16 vCPUs (AMD EPYC).", "r²SCAN+rVV10 single point on a slab, with a search for lower electronic states, 2 runs (64 to 74 atoms): 59 to 98 s each on 16 vCPUs (AMD EPYC).", "optB88-vdW single point on a slab, with a search for lower electronic states, 2 runs (64 to 74 atoms): 23 to 53 s each on 16 vCPUs (AMD EPYC).", "RPBE single point on a slab, with a search for lower electronic states, 2 runs (64 to 74 atoms): 12 to 31 s each on 16 vCPUs (AMD EPYC).", "rev-vdW-DF2 force constants of an adsorbate by finite differences in the DFT code, 2 runs (74 atoms): 341 to 469 s each on 16 vCPUs (AMD EPYC, Intel Xeon)."]}